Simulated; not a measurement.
{"formula": "La2Rh3GaGe4", "space_group": "P-4m2", "property": "orbital make-up of the electronic states", "method": {"name": "r²SCAN, with Löwdin's projections of the states", "program": "our DFT code", "known_error": "In our tests on 61 crystals, our DFT code and VASP agreed within 0.05 eV on a centre and 1 point on a share nine times in ten, but another choice of orbitals often changes a share by 10 to 60% of itself, and typically moves a centre by 0.1 eV, or by 0.3 for an early metal's d and 0.7 for a metal's p."}, "notes": ["Our DFT code projects the states on free atoms' orbitals, made orthogonal by Löwdin's method, and our own script averages over energy, so counts and shares are approximate.", "A shell's centre is the mean energy of the middle 80% of its filled states, over all its element's atoms, and its marks are the means around their 10% and 90% points. Its count includes its share of the bonds, so a formally empty shell has one too.", "Energies are from the Fermi level, and states are counted down to −12 eV, or −17 for La 5d, Ga 4s, Ga 4p, Ge 4s and Ge 4p. A shell may have gaps between its marks, so its centre is a mean and needn't be a level. Weight in a distant band can pull a mark far out, and the centre too.", "Densities of states are of both spins, and are converged to about 5%, except beside narrow peaks and in dips. Those at the Fermi level are averaged over about 0.1 eV, so beside a steep edge they take in its tail.", "The rest of the states lies in shells that aren't named, such as most elements' outer s, or in no orbital, as between the atoms. Most metals' empty p shells aren't projected on, so their neighbours' counts and shares take in part of that weight.", "The d shell of La is wide enough to take in part of the neighbours' states, so its weight in the filled states and at the Fermi level can be too high.", "The f shell of La is empty in the free atom, so its count is mixed in from other states, and its weight in the filled states and at the Fermi level depends much on the projection."], "values": {"filled_shells": {"La 5d": {"electrons_per_atom": 2.1, "centre_eV": -2.57, "lower_mark_eV": -8.1, "upper_mark_eV": -0.3}, "La 4f": {"electrons_per_atom": 0.2, "centre_eV": -1.71, "lower_mark_eV": -5.1, "upper_mark_eV": -0.2}, "Rh 4d": {"electrons_per_atom": 8.4, "centre_eV": -2.51, "lower_mark_eV": -4.5, "upper_mark_eV": -0.9}, "Ga 4s": {"electrons_per_atom": 1.0, "centre_eV": -7.14, "lower_mark_eV": -10.4, "upper_mark_eV": -2.3}, "Ga 4p": {"electrons_per_atom": 2.1, "centre_eV": -4.15, "lower_mark_eV": -9.4, "upper_mark_eV": -0.9}, "Ge 4s": {"electrons_per_atom": 1.3, "centre_eV": -8.99, "lower_mark_eV": -10.5, "upper_mark_eV": -4.3}, "Ge 4p": {"electrons_per_atom": 2.7, "centre_eV": -3.3, "lower_mark_eV": -6.6, "upper_mark_eV": -0.6}}, "states_at_the_fermi_level_per_eV_per_atom": 0.53, "mean_states_per_eV_per_atom_in_ranges_from_the_fermi_level": {"−1.5 to 0 eV": 0.71, "−0.3 to 0 eV": 0.59, "0 to 0.3 eV": 0.45, "0 to 1.5 eV": 0.37}, "shares_at_the_fermi_level_percent": {"Rh 4d": 30, "Ge 4p": 28, "La 5d": 25, "Ga 4p": 4, "La 4f": 4, "Ge 4s": 3, "Ga 4s": 1, "the rest": 5}, "states_at_the_fermi_level_per_eV_per_atom_of_its_element": {"La 5d": 0.66, "La 4f": 0.093, "Rh 4d": 0.52, "Ga 4s": 0.066, "Ga 4p": 0.22, "Ge 4s": 0.037, "Ge 4p": 0.37}}, "structure": {"cell": {"a": 4.31, "c": 10.23}, "sites": [["La", "2g", 0, 0.5, 0.2563], ["Rh", "1a", 0, 0, 0], ["Rh", "2g", 0, 0.5, 0.6199], ["Ga", "1b", 0.5, 0.5, 0], ["Ge", "1c", 0.5, 0.5, 0.5], ["Ge", "1d", 0, 0, 0.5], ["Ge", "2g", 0, 0.5, 0.8594]], "relaxed_in": "r²SCAN", "starting_structure": "a calculated one from the Alexandria database"}, "ground_state": {"method": "r²SCAN", "program": "our DFT code", "energy_above_hull_meV_per_atom": 57, "magnetic_order": "none"}, "notes_on_the_results": {"notes": ["Within 1.5 eV of the Fermi level the density of states, per eV and atom and averaged over about 0.1 eV, is highest (0.81) at −0.60 eV. It stays above half of that from −2.53 to +0.23 eV, which reaches beyond those 1.5 eV. Within 1.5 eV of the Fermi level it is lowest (0.28) at the upper end of that range."]}, "run_times": {"this_property": ["Our DFT code, r²SCAN single point with density of states (10 atoms, 256 k-points, 1,575-point k-mesh for the density of states): 32 s on 16 vCPUs (AMD EPYC)."]}}